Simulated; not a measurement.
{"step": "MoBr4* + B* → MoBr3* + BBr*", "covered_by": "B*, 26 in the cell, or 23.2 a nm²", "face": "Mo(110)", "about": "Part of a network of reactions for the thermal atomic layer deposition of Mo on itself. The slab was cut from the crystal at rev-vdW-DF2's lattice (a = 3.149 Å), and is 6.7 Å thick, with its lowest 50% of atoms held. In rev-vdW-DF2's tests of this slab with Cl, CO and an adatom, a finer k-mesh than the energies' moved an energy of adsorption by up to 0.03 eV (1.5%), a wider cell (where the site was the same) by 0.02 eV (0.8%), and more held layers by 0.02 eV (0.9%), where the percentages are of those energies' mean size. ", "method": "Plane-wave PAW DFT in our DFT code. rev-vdW-DF2 made the structures and vibrations, from starts that learned potentials proposed, and r²SCAN+rVV10, optB88-vdW and RPBE are single points on those structures. optB88-vdW is close kin to rev-vdW-DF2, so their agreement shows little. RPBE has no dispersion, so it binds large fragments too weakly, to the slab and to each other. A star marks what is adsorbed. Energies are electronic, with no zero-point energy unless they say so. PET-MAD ran with D3 dispersion. The slab is Mo64, with its lowest 32 atoms held, in a cell of 1.12 nm² by 27.5 Å, with a dipole correction. Its k-mesh is 2×2 shifted for structures and 3×3 for energies, which are extrapolated from a Gaussian smearing of 0.2 eV. Each energy had a search for lower electronic states. rev-vdW-DF2's also tested for a magnet, and the other methods have spin only where it found one. In a bond or a structure the slab's atoms are marked (s) and the layer's (l), and z is from the slab's highest atom under the layer alone. Atoms count as bonded within 1.22 times the sum of their covalent radii plus 0.1 Å, and hollows of different stacking aren't told apart. Wavenumbers are with the slab held still, so by the reduced mass the stretch of a bond to one of its atoms is too low, by up to about half where that atom is much the lighter. The layer is held still too, so the stretch of a heavy atom's bond to one of its light atoms can be several times too low. The layer serves as the surface. Its atoms stay near their places in the lowest arrangement found in which all touch the slab, and none of the slab's moves by over about 1.8 Å. Each energy is taken against that layer alone. Whatever the equation names is added to the whole layer. Whether such a layer would form, or last at a process's temperature, isn't tested here. Each reactant and product is at its lowest found, in a cell of its own with the whole layer. But MoBr4* was sought by landing the free molecule, so a lower form may lie behind a barrier. A path may pass through such a form, and the values still count from the given one.", "the_layer_alone_in_rev-vdW-DF2": {"copies_by_their_bonds": {"B to 3 Mo": 22, "B to 4 Mo": 4}, "contacts_of_bonding_length_between_copies": {"B–B": 40}}, "search": "The learned potential PET-MAD began 18 scans and 40 guesses with the bonds half made, and refined the lowest. DFT tried 2 of its lowest paths, and a lower one may exist. Moves between sites are taken to be faster than the step.", "known_errors": ["Against 15 barriers of small molecules on Ru, Rh, Ir and NiAl, derived from measurements (three are those of functionals that match molecular beams, one of them RPBE), the mean absolute error was 0.41 eV (46% of the mean size) in rev-vdW-DF2, 0.50 (55%) in r²SCAN+rVV10, 0.35 (39%) in optB88-vdW and 0.16 (18%) in RPBE. On average rev-vdW-DF2 put the 7 from the gas 0.56 eV (77%) too low, the 5 splittings on the surface 0.29 eV (31%) too low and the 3 recombinations 0.28 eV (22%) too high. In rev-vdW-DF2, 29 differences between them of over 0.2 eV (0.87 on average) were 58% off, and 86% had the right sign. So rev-vdW-DF2 missed our pass mark (0.2 eV and 25%, with differences under 50% off and 85% right in sign). RPBE met it. Trends between faces are barely tested. No measured case had a halogen, a precursor or a large ligand, or was on Mo or a silicide.", "In all 26 whole reactions that were checked against tabulated enthalpies (of metal halides, carbonyls and RuO₄), all four methods put the way from the gaseous precursor to the film too far uphill, by a mean 1.6 to 1.9 eV a molecule (47% to 57% of the mean size). Their spread doesn't show this error, and how it's shared among the steps is unknown.", "That check is of clean faces. Among spectators only two values were checked, water's binding among O on Ru and CO's barrier to burning among O on Rh (with 0.44 of a layer, against the measured 0.5), and the mean absolute error was 0.18 eV (20% of the mean size) in rev-vdW-DF2, 0.33 (37%) in r²SCAN+rVV10, 0.18 (21%) in optB88-vdW and 0.27 (30%) in RPBE. These are too few for a pass.", "A lower arrangement may exist. A fragment that is no step's reactant has seldom had such a start.", "Of 161 random states and tops on covered faces, a search twice as long from another seed found one lower by over 0.1 eV for 29 (18%), by 1.12 eV at most, and only a higher one for 25. It found one for 1 of the 2 that had none.", "In 14 random cases with no spin in the narrower cells, VASP's r²SCAN+rVV10 gave the saddles' heights over their two ends within 0.008 eV of this program's on average (1.0% of their mean size), and 0.04 eV at worst."], "outcome": "On the lowest proposed path DFT couldn't converge this step's saddle, so the barrier is only an estimate, which may be too high or too low. The top is no stationary point: DFT relaxed it with its reacting coordinates held where PET-MAD's path was highest, and with springs on any other bond within the adsorbate that was about to part. ", "in_rev-vdW-DF2": {"apart": {"MoBr4*": "no bond to the slab", "B*": "B to 6 B and 1 Mo"}, "at_the_top": {"bonds_to_the_slab_Å": {"B6–B(l)": [1.8, 1.8, 1.84, 1.84, 1.84, 1.85], "B6–Mo(s)": [2.31]}, "own_bonds_Å": {"Mo1–Br2": 2.37, "Mo1–Br3": 2.41, "Mo1–Br4": 2.38, "Mo1–Br5": 2.4}, "bader_charge_e": 0.21, "bader_charges_e": {"Mo1": 1.45, "Br2": -0.34, "Br3": -0.34, "Br4": -0.32, "Br5": -0.36, "B6": 0.12}, "work_function_eV": {"the_layer_alone": 5.95, "with_it": 5.58}, "moment_of_the_cell_μB": 1.77, "wavenumbers_cm-1": "25i 6 16 18 33 35 59 60 73 84 87 218 266 305 318 462 532 582"}}, "notes": ["The equation's B* is a further atom on the whole layer, which is often bound more weakly than the layer's own, and its coverage isn't the layer's. Handing the same piece to the layer's own atoms is another step, the plain splitting.", "MoBr4* is bound differently on the clean face (Mo to 3 Mo; Br to 3 Mo (×3); Br to 2 Mo), so the two faces' values are of unlike states.", "MoBr4* is taken as it lands from the gas, with no full bond from its Mo to the slab. A form with one may be much lower, and may be the one in which it lands on another face.", "The clean face's top is no saddle.", "The two faces' tops are bound in unlike ways, so their difference includes a change of path."], "doubts": ["Some of these results are doubtful; see the notes after them."], "notes_on_the_results": {"doubts": ["In rev-vdW-DF2 4 of 6 starts of MoBr4* on the clean face didn't stay as they were. The lowest of those became Mo* + 4 Br*, 1.16 eV below the given state, which may be short-lived.", "On PET-MAD 110 of 112 starts of MoBr4* on the clean face broke up, so it may split as it lands. Its state is only the lowest that stayed whole.", "Another path has a saddle in rev-vdW-DF2, at +0.61 eV from this top."]}, "run_times": ["a search for a fragment's layers with the learned potential PET-MAD (90 atoms): 1,291 s on 16 vCPUs (AMD EPYC).", "anneals by molecular dynamics, and relaxations with a learned potential, and not DFT (90 atoms): 108 s on one shared H100.", "relaxations with a learned potential, and not DFT (90 atoms): 1 s on one shared H100.", "rev-vdW-DF2 relaxation of a slab in our DFT code, 4 runs (90 atoms): 45 to 67 s each on 16 vCPUs (AMD EPYC).", "rev-vdW-DF2 single point on a slab in our DFT code, with a search for lower electronic states, 4 runs (90 to 96 atoms): 60 to 623 s each on 16 vCPUs (AMD EPYC, Intel Xeon).", "a search for a fragment's poses with the learned potential PET-MAD (95 atoms): 444 s on 16 vCPUs (Intel Xeon).", "a search for a step's saddles with the learned potential PET-MAD (96 atoms): 3,041 s on 16 vCPUs (Intel Xeon).", "rev-vdW-DF2 search for a saddle and its ends in our DFT code, with the learned potential PET-MAD choosing the steps (96 atoms): 3,897 s on 16 vCPUs (AMD EPYC).", "r²SCAN+rVV10 single point on a slab in our DFT code, with a search for lower electronic states, 2 runs (90 to 96 atoms): 189 to 476 s each on 16 vCPUs (AMD EPYC).", "optB88-vdW single point on a slab in our DFT code, with a search for lower electronic states, 2 runs (90 to 96 atoms): 83 to 361 s each on 16 vCPUs (AMD EPYC, Intel Xeon).", "RPBE single point on a slab in our DFT code, with a search for lower electronic states, 2 runs (90 to 96 atoms): 106 to 388 s each on 16 vCPUs (Intel Xeon).", "rev-vdW-DF2 force constants of an adsorbate by finite differences in our DFT code (96 atoms): 2,026 s on 16 vCPUs (Intel Xeon)."]}